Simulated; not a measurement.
{"formula": "La2Pd3Cu", "space_group": "Pmm2", "property": "orbital make-up of the electronic states", "method": {"name": "r²SCAN, with Löwdin's projections of the states", "program": "our DFT code", "known_error": "In our tests on 61 crystals, our DFT code and VASP agreed within 0.05 eV on a centre and 1 point on a share nine times in ten, but another choice of orbitals often changes a share by 10 to 60% of itself, and typically moves a centre by 0.1 eV, or by 0.3 for an early metal's d and 0.7 for a metal's p."}, "notes": ["Our DFT code projects the states on free atoms' orbitals, made orthogonal by Löwdin's method, and our own script averages over energy, so counts and shares are approximate.", "A shell's centre is the mean energy of the middle 80% of its filled states, over all its element's atoms, and its marks are the means around their 10% and 90% points. Its count includes its share of the bonds, so a formally empty shell has one too.", "Energies are from the Fermi level, and states are counted down to −12 eV, or −17 for La 5d. A shell may have gaps between its marks, so its centre is a mean and needn't be a level. Weight in a distant band can pull a mark far out, and the centre too.", "Densities of states are of both spins, and are converged to about 5%, except beside narrow peaks and in dips. Those at the Fermi level are averaged over about 0.1 eV, so beside a steep edge they take in its tail.", "The rest of the states lies in shells that aren't named, such as most elements' outer s, or in no orbital, as between the atoms. Most metals' empty p shells aren't projected on, so their neighbours' counts and shares take in part of that weight.", "The d shell of La is wide enough to take in part of the neighbours' states, so its weight in the filled states and at the Fermi level can be too high.", "The f shell of La is empty in the free atom, so its count is mixed in from other states, and its weight in the filled states and at the Fermi level depends much on the projection."], "values": {"filled_shells": {"La 5d": {"electrons_per_atom": 2.0, "centre_eV": -2.52, "lower_mark_eV": -4.4, "upper_mark_eV": -0.4}, "La 4f": {"electrons_per_atom": 0.2, "centre_eV": -2.25, "lower_mark_eV": -3.9, "upper_mark_eV": -0.3}, "Pd 4d": {"electrons_per_atom": 9.3, "centre_eV": -3.0, "lower_mark_eV": -4.1, "upper_mark_eV": -1.7}, "Cu 3d": {"electrons_per_atom": 9.7, "centre_eV": -2.8, "lower_mark_eV": -3.9, "upper_mark_eV": -1.8}}, "states_at_the_fermi_level_per_eV_per_atom": 0.43, "mean_states_per_eV_per_atom_in_ranges_from_the_fermi_level": {"−1.5 to 0 eV": 0.47, "−0.3 to 0 eV": 0.48, "0 to 0.3 eV": 0.37, "0 to 1.5 eV": 0.73}, "shares_at_the_fermi_level_percent": {"La 5d": 44, "Pd 4d": 20, "Cu 3d": 4, "La 4f": 4, "the rest": 29}, "states_at_the_fermi_level_per_eV_per_atom_of_its_element": {"La 5d": 0.56, "La 4f": 0.05, "Pd 4d": 0.17, "Cu 3d": 0.11}}, "structure": {"cell": {"a": 3.844, "b": 4.409, "c": 7.819}, "sites": [["La", "1a", 0, 0, 0], ["La", "1b", 0, 0.5, 0.4861], ["Pd", "1c", 0.5, 0, 0.3361], ["Pd", "1c", 0.5, 0, 0.6777], ["Pd", "1d", 0.5, 0.5, 0.1389], ["Cu", "1d", 0.5, 0.5, 0.821]], "relaxed_in": "r²SCAN", "starting_structure": "a calculated one from the Alexandria database"}, "ground_state": {"method": "r²SCAN", "program": "our DFT code", "energy_above_hull_meV_per_atom": 50, "magnetic_order": "none"}, "notes_on_the_results": {"notes": ["Within 1.5 eV of the Fermi level the density of states, per eV and atom and averaged over about 0.1 eV, is highest (1.34) at the upper end of that range. Within 1.5 eV of the Fermi level it is lowest (0.23) at −1.10 eV."]}, "run_times": {"this_property": ["Our DFT code, r²SCAN single point with density of states (6 atoms, 360 k-points, 2,295-point k-mesh for the density of states): 39 s on 16 vCPUs (AMD EPYC)."]}}